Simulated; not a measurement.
{"formula": "Sr6Ag5Au", "space_group": "Cmmm", "property": "orbital make-up of the electronic states", "method": {"name": "r²SCAN, with Löwdin's projections of the states", "program": "our DFT code", "known_error": "In our tests on 61 crystals, our DFT code and VASP agreed within 0.05 eV on a centre and 1 point on a share nine times in ten, but another choice of orbitals often changes a share by 10 to 60% of itself, and typically moves a centre by 0.1 eV, or by 0.3 for an early metal's d and 0.7 for a metal's p."}, "notes": ["Our DFT code projects the states on free atoms' orbitals, made orthogonal by Löwdin's method, and our own script averages over energy, so counts and shares are approximate.", "A shell's centre is the mean energy of the middle 80% of its filled states, over all its element's atoms, and its marks are the means around their 10% and 90% points. Its count includes its share of the bonds, so a formally empty shell has one too.", "Energies are from the Fermi level, and states are counted down to −12 eV. A shell may have gaps between its marks, so its centre is a mean and needn't be a level. Weight in a distant band can pull a mark far out, and the centre too.", "Densities of states are of both spins, and are converged to about 5%, except beside narrow peaks and in dips. Those at the Fermi level are averaged over about 0.1 eV, so beside a steep edge they take in its tail.", "The rest of the states lies in shells that aren't named, such as most elements' outer s, or in no orbital, as between the atoms. Most metals' empty p shells aren't projected on, so their neighbours' counts and shares take in part of that weight.", "The empty d shell of Sr is projected on for the shares, and not for the counts.", "The d shell of Sr is wide enough to take in part of the neighbours' states, so its weight at the Fermi level can be too high.", "These states are calculated without spin–orbit coupling, which would split Au 5d."], "values": {"filled_shells": {"Ag 4d": {"electrons_per_atom": 9.9, "centre_eV": -4.96, "lower_mark_eV": -5.2, "upper_mark_eV": -4.7}, "Au 5d": {"electrons_per_atom": 9.9, "centre_eV": -4.53, "lower_mark_eV": -4.8, "upper_mark_eV": -4.4}}, "states_at_the_fermi_level_per_eV_per_atom": 0.82, "mean_states_per_eV_per_atom_in_ranges_from_the_fermi_level": {"−1.5 to 0 eV": 0.34, "−0.3 to 0 eV": 0.71, "0 to 0.3 eV": 0.81, "0 to 1.5 eV": 0.64}, "shares_at_the_fermi_level_percent": {"Sr 4d": 66, "Ag 4d": 2, "Au 5d": 1, "the rest": 32}, "states_at_the_fermi_level_per_eV_per_atom_of_its_element": {"Sr 4d": 1.08, "Ag 4d": 0.035, "Au 5d": 0.054}}, "structure": {"cell": {"a": 5.497, "b": 16.511, "c": 7.721}, "sites": [["Sr", "4k", 0, 0, 0.2555], ["Sr", "8n", 0, 0.3359, 0.2521], ["Ag", "2b", 0.5, 0, 0], ["Ag", "4i", 0, 0.1668, 0], ["Ag", "4j", 0, 0.1713, 0.5], ["Au", "2c", 0.5, 0, 0.5]], "relaxed_in": "r²SCAN", "starting_structure": "a calculated one from the Alexandria database"}, "ground_state": {"method": "r²SCAN", "program": "our DFT code", "energy_above_hull_meV_per_atom": 60, "magnetic_order": "none"}, "notes_on_the_results": {"notes": ["Within 1.5 eV of the Fermi level the density of states, per eV and atom and averaged over about 0.1 eV, is highest (0.83) at +0.15 eV. Within 1.5 eV of the Fermi level it is lowest (0.16) at −1.30 eV."]}, "run_times": {"this_property": ["Our DFT code, r²SCAN single point with density of states, 2 runs (12 atoms, 245 k-points, 1,521-point k-mesh for the density of states): 53 to 59 s each on 16 vCPUs (AMD EPYC).", "Of these, the runs added for the analysis of the shells (methods run: r²SCAN) used 14 vCPU-minutes.", "Of these, the runs added for the analysis of the Fermi level (methods run: r²SCAN) used 16 vCPU-minutes.", "A calculation may also rest on runs that weren't added for it."]}}